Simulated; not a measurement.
{"material": "amorphous SiO₂/largely crystalline HfO₂ with an oxide layer of 50% Al and 50% Na", "family": "dipole layers between amorphous silica and largely crystalline hafnia", "design": {"dopant": "Na", "codopant": "Al", "share": 50}, "added_cations_1e14_per_cm2": {"Al": 3.63, "Na": 3.63}, "method": "Learned potentials made this structure. NEP89 quenched the two films, and PET-MAD relaxed them, and then, with every mass set to 25 u, melted the middle of the stack at 5000 K, held it at 3200 K for 4.5 ps, cooled it to 1400 K in 9 ps and then to 100 K, and relaxed it. r²SCAN at 500 eV (PAW, Γ point, dipole correction) then relaxed it for up to 12 steps, towards 0.12 eV/Å. Atoms tagged 0 stayed where the potentials put them, and those tagged 2 moved as one body. The undoped stacks' and crystalline oxides' values were calculated beforehand in the DFT code, with the same PAW files. A threshold shift is the vacuum step of a blank, which is the same stack with a layer of HfO₂, less this stack's.", "check_against_measurements": "This method missed its check: for six elements, differences between mean shifts were 0.32 V off, where 0.25 was allowed and predicting no change gives 0.44. That supports a large change's direction, and not its size. The other quantities are unchecked. Measured with Al alone, in other stacks: +40 mV for each 10¹⁴/cm² (Suarez-Segovia et al., IEEE Electron Device Letters), and +0.12 V for 0.56 nm of its oxide (Zheng et al., IEEE Transactions on Electron Devices, 2022). No measured shift was compared for Na.", "limits": "There is no silicon channel, gate metal or fixed charge, and the layer was put at the interface by hand. The potentials have no explicit long-range electrostatics. PET-MAD's energies favour large dipoles more than r²SCAN's do, so it probably exaggerates differences between layers. The slab's free faces can set its gap. The melt's height is fixed by an assumed volume for each oxide, which the added thickness mostly repeats.", "note": "This is one small glass. Its step scatters from glass to glass by 0.6 to 1.2 V, depending on the layer, so only the mean of many is a prediction. A state's shares are as the DFT code divides it among the atoms, and another division would give other shares.", "zero_of_the_shifts": "The blank only adds HfO₂ to HfO₂, which should shift nothing, yet its vacuum step lies 0.26 ± 0.05 V from that of the stack with no layer, for an unknown cause. So the zero of these shifts is unsure by about that much, and those from the blank were mostly more negative than the measured ones.", "threshold_shift_of_all_cells_V": {"mean": -0.811, "standard_error": 0.077, "cells": 125, "mean_from_the_stack_with_no_layer": -0.545}, "r2SCAN": {"vacuum_step_hafnia_less_silica_eV": -2.118, "slab_gap_eV": 2.761, "highest_filled_state_shares": {"O": 0.94, "Si": 0.04, "Hf": 0.0, "Al": 0.0, "Na": 0.02}, "lowest_empty_state_shares": {"O": 0.39, "Si": 0.0, "Hf": 0.61, "Al": 0.0, "Na": 0.0}, "threshold_shift_V": 0.294, "largest_force_left_eV_per_angstrom": 0.804, "dopants": {"Al": {"effective_coordination_number": 3.96, "oxygen_bond_angstrom": 1.764, "share_of_its_oxygens_on_Si": 0.57, "share_of_its_oxygens_on_Hf": 0.36}, "Na": {"effective_coordination_number": 3.62, "oxygen_bond_angstrom": 2.419, "share_of_its_oxygens_on_Si": 0.87, "share_of_its_oxygens_on_Hf": 0.07}}, "Si_O_Si_bridges": 40, "oxygens_on_one_Si": 16, "O_O_bonds": 0}, "structure_from_the_learned_potentials": {"cell_angstrom": [10.5, 10.5, 28.0], "elements": "O Si O O O O O O Si Si O O O Si O O O Si O O Si O O O Si Si O Si Si Si Si O O O O O O Si Si O Si O Si O O O O O Si Si O O O Si O O O Si O O Si O Si O O Si Si O O O O O Hf O O O Hf O O O O O O O O O Hf O Hf O O O O O O O Hf O O O O O Hf O Hf O O O Hf O Hf Hf Hf O O O Hf O Hf Hf O O O Hf Hf O Hf O Hf O O Hf O O O Hf O Hf Hf Hf O Hf O O Al O O O O Al Al Na Al O O O O Na Na Na", "tags": "1100001100011111010100011011000110001000100101011100010010010101011010002121112222112222121221221112211112122222121211112112212221221111121221111111111111111111", "positions_angstrom": [[8.587, 4.34, 12.367], [0.684, 1.274, 9.42], [7.84, 9.416, 5.706], [8.157, 5.403, 7.496], [1.144, 0.239, 5.953], [3.814, 4.537, 5.694], [6.117, 8.571, 10.329], [6.955, 0.753, 9.659], [5.002, 1.686, 6.229], [2.759, 5.348, 6.656], [5.724, 2.92, 5.483], [5.425, 1.762, 14.664], [4.029, 1.698, 12.445], [5.396, 0.524, 15.604], [7.752, 6.619, 11.248], [5.206, 6.927, 12.181], [7.448, 3.324, 9.004], [9.019, 5.519, 11.364], [1.737, 1.59, 8.075], [4.52, 0.16, 10.167], [8.158, 5.497, 5.868], [0.932, 2.723, 5.755], [3.029, 6.828, 6.075], [9.258, 5.057, 9.808], [0.57, 9.423, 11.344], [9.995, 9.21, 8.759], [9.952, 8.749, 10.321], [4.328, 5.975, 13.242], [6.322, 9.556, 6.272], [4.019, 7.942, 6.69], [8.679, 4.283, 8.546], [5.539, 5.882, 9.925], [10.466, 6.079, 11.771], [1.177, 5.092, 6.555], [6.14, 9.698, 7.89], [0.122, 8.522, 5.71], [2.7, 2.409, 10.344], [4.744, 5.787, 8.552], [5.435, 4.437, 5.937], [9.903, 0.354, 8.808], [6.233, 7.01, 10.918], [5.652, 0.36, 5.612], [0.051, 3.935, 6.333], [4.92, 9.514, 15.052], [9.838, 3.474, 7.728], [5.31, 2.677, 10.286], [8.956, 8.503, 7.746], [1.263, 0.157, 10.56], [4.045, 1.762, 10.818], [6.326, 2.192, 9.139], [4.578, 7.365, 8.127], [5.369, 8.294, 5.859], [9.338, 4.465, 5.379], [0.154, 9.117, 14.297], [8.583, 6.984, 5.468], [2.973, 9.179, 6.6], [0.066, 2.525, 10.143], [1.333, 9.26, 6.557], [5.412, 1.902, 7.774], [4.813, 6.811, 14.614], [9.041, 8.372, 6.124], [9.351, 9.555, 15.192], [1.845, 1.586, 6.456], [0.312, 3.985, 14.054], [5.596, 4.886, 7.5], [5.295, 7.971, 15.562], [5.913, 9.999, 9.501], [3.397, 1.702, 6.046], [10.415, 9.907, 12.818], [3.217, 5.222, 8.239], [0.969, 8.95, 8.114], [6.674, 5.241, 5.239], [6.56, 7.735, 22.335], [1.723, 0.555, 17.483], [0.016, 5.997, 22.708], [1.165, 3.598, 16.856], [8.363, 9.515, 16.975], [9.355, 2.528, 19.123], [2.458, 9.493, 22.756], [5.263, 9.484, 22.705], [2.776, 4.237, 20.932], [0.057, 4.248, 20.745], [4.206, 9.504, 19.085], [4.133, 2.302, 19.03], [2.458, 5.987, 22.75], [8.032, 0.738, 20.944], [6.558, 0.736, 22.332], [7.704, 9.489, 22.761], [0.12, 4.168, 18.608], [0.063, 0.74, 20.748], [0.378, 7.568, 14.073], [0.008, 2.5, 22.699], [2.782, 0.738, 20.94], [6.75, 7.902, 16.257], [5.313, 7.73, 20.747], [8.035, 7.742, 20.951], [2.648, 9.564, 16.612], [3.842, 4.287, 17.407], [8.394, 2.76, 14.909], [5.306, 4.234, 20.739], [2.452, 2.492, 22.75], [4.252, 0.696, 16.84], [5.516, 0.659, 18.671], [9.727, 9.495, 18.912], [2.777, 2.481, 17.397], [0.065, 7.754, 20.756], [2.213, 5.705, 15.626], [8.029, 4.244, 20.938], [3.896, 5.987, 21.222], [7.699, 2.489, 22.75], [9.147, 5.992, 21.235], [1.309, 4.241, 22.328], [2.854, 6.17, 17.348], [5.312, 0.731, 20.744], [9.167, 7.618, 17.189], [5.261, 5.98, 22.7], [5.524, 7.81, 18.705], [9.194, 0.888, 17.197], [0.04, 7.528, 18.655], [7.978, 5.908, 16.738], [5.257, 2.488, 22.697], [9.163, 4.279, 17.189], [1.335, 5.842, 18.583], [1.314, 7.742, 22.338], [1.309, 0.741, 22.333], [4.155, 6.183, 19.083], [3.898, 9.488, 21.227], [7.704, 5.986, 22.759], [9.142, 2.493, 21.225], [6.638, 4.245, 16.785], [0.014, 9.5, 22.719], [3.893, 2.488, 21.221], [1.424, 2.538, 18.988], [6.599, 6.127, 18.446], [6.801, 9.456, 18.558], [8.022, 2.644, 16.811], [6.6, 2.357, 18.433], [6.554, 4.237, 22.327], [0.086, 0.954, 18.678], [9.151, 9.493, 21.239], [2.783, 7.74, 20.943], [5.533, 4.254, 18.492], [2.898, 2.858, 15.093], [9.399, 5.938, 19.169], [4.228, 2.772, 13.834], [4.682, 4.426, 13.42], [1.719, 8.118, 17.568], [4.245, 7.866, 16.886], [8.379, 5.616, 14.923], [9.057, 4.225, 14.054], [1.586, 4.119, 15.184], [8.779, 0.988, 13.572], [1.199, 6.882, 12.682], [1.675, 8.328, 11.739], [6.792, 0.425, 16.417], [1.56, 9.66, 15.034], [2.776, 6.15, 12.894], [3.775, 9.012, 11.597], [1.505, 4.026, 9.377], [1.101, 2.945, 12.052]]}, "structure_after_r2SCAN": {"cell_angstrom": [10.5, 10.5, 28.0], "elements": "O Si O O O O O O Si Si O O O Si O O O Si O O Si O O O Si Si O Si Si Si Si O O O O O O Si Si O Si O Si O O O O O Si Si O O O Si O O O Si O O Si O Si O O Si Si O O O O O Hf O O O Hf O O O O O O O O O Hf O Hf O O O O O O O Hf O O O O O Hf O Hf O O O Hf O Hf Hf Hf O O O Hf O Hf Hf O O O Hf Hf O Hf O Hf O O Hf O O O Hf O Hf Hf Hf O Hf O O Al O O O O Al Al Na Al O O O O Na Na Na", "tags": "1100001100011111010100011011000110001000100101011100010010010101011010002121112222112222121221221112211112122222121211112112212221221111121221111111111111111111", "positions_angstrom": [[8.632, 4.323, 12.184], [0.692, 1.315, 9.364], [7.84, 9.416, 5.706], [8.157, 5.403, 7.496], [1.144, 0.239, 5.953], [3.814, 4.537, 5.694], [6.176, 8.602, 10.332], [6.986, 0.751, 9.662], [5.002, 1.686, 6.229], [2.759, 5.348, 6.656], [5.724, 2.92, 5.483], [5.599, 1.68, 14.351], [3.872, 1.628, 12.323], [5.613, 0.43, 15.283], [7.848, 6.665, 11.152], [5.357, 6.92, 12.161], [7.448, 3.324, 9.004], [9.091, 5.564, 11.267], [1.737, 1.59, 8.075], [4.538, 0.168, 10.102], [8.158, 5.497, 5.868], [0.932, 2.723, 5.755], [3.029, 6.828, 6.075], [9.36, 5.076, 9.741], [0.734, 9.393, 11.225], [9.995, 9.21, 8.759], [10.014, 8.74, 10.316], [4.429, 5.892, 13.079], [6.322, 9.556, 6.272], [4.019, 7.942, 6.69], [8.679, 4.283, 8.546], [5.592, 5.893, 9.902], [10.551, 6.097, 11.67], [1.177, 5.092, 6.555], [6.14, 9.698, 7.89], [0.122, 8.522, 5.71], [2.757, 2.468, 10.186], [4.744, 5.787, 8.552], [5.435, 4.437, 5.937], [9.903, 0.354, 8.808], [6.312, 7.026, 10.852], [5.652, 0.36, 5.612], [0.051, 3.935, 6.333], [5.237, 9.421, 14.66], [9.838, 3.474, 7.728], [5.374, 2.65, 10.32], [8.956, 8.503, 7.746], [1.391, 0.158, 10.456], [4.045, 1.765, 10.685], [6.334, 2.18, 9.115], [4.578, 7.365, 8.127], [5.369, 8.294, 5.859], [9.338, 4.465, 5.379], [0.395, 9.167, 14.14], [8.583, 6.984, 5.468], [2.973, 9.179, 6.6], [0.067, 2.456, 10.27], [1.333, 9.26, 6.557], [5.412, 1.902, 7.774], [4.836, 6.668, 14.511], [9.041, 8.372, 6.124], [9.645, 9.532, 15.092], [1.845, 1.586, 6.456], [0.463, 3.825, 13.77], [5.596, 4.886, 7.5], [5.454, 7.9, 15.298], [5.932, 9.999, 9.474], [3.397, 1.702, 6.046], [10.672, 9.964, 12.69], [3.217, 5.222, 8.239], [0.969, 8.95, 8.114], [6.674, 5.241, 5.239], [6.771, 7.72, 22.04], [1.932, 0.536, 17.286], [0.227, 5.981, 22.413], [1.236, 3.452, 16.58], [8.594, 9.543, 16.756], [9.553, 2.527, 18.875], [2.669, 9.478, 22.461], [5.474, 9.469, 22.41], [2.988, 4.222, 20.637], [0.268, 4.233, 20.45], [4.386, 9.5, 18.781], [4.328, 2.261, 18.725], [2.67, 5.972, 22.454], [8.243, 0.723, 20.649], [6.769, 0.72, 22.037], [7.915, 9.474, 22.466], [0.276, 4.152, 18.313], [0.274, 0.724, 20.453], [0.596, 7.61, 13.916], [0.219, 2.485, 22.404], [2.993, 0.722, 20.645], [6.882, 7.761, 16.024], [5.524, 7.714, 20.452], [8.246, 7.727, 20.656], [2.861, 9.56, 16.434], [3.983, 4.274, 17.144], [8.488, 2.754, 14.577], [5.517, 4.219, 20.444], [2.663, 2.476, 22.455], [4.462, 0.599, 16.509], [5.72, 0.623, 18.364], [9.931, 9.495, 18.61], [2.931, 2.461, 17.144], [0.276, 7.738, 20.461], [2.282, 5.586, 15.385], [8.24, 4.228, 20.644], [4.108, 5.971, 20.927], [7.91, 2.474, 22.455], [9.358, 5.977, 20.94], [1.52, 4.226, 22.033], [3.024, 6.162, 17.018], [5.523, 0.716, 20.449], [9.303, 7.585, 16.968], [5.472, 5.965, 22.405], [5.737, 7.755, 18.41], [9.36, 0.933, 16.957], [0.226, 7.498, 18.361], [8.141, 5.894, 16.437], [5.468, 2.472, 22.402], [9.277, 4.245, 16.928], [1.511, 5.801, 18.233], [1.526, 7.727, 22.043], [1.52, 0.726, 22.038], [4.329, 6.186, 18.775], [4.109, 9.473, 20.932], [7.915, 5.97, 22.464], [9.353, 2.478, 20.93], [6.757, 4.264, 16.45], [0.225, 9.485, 22.424], [4.104, 2.473, 20.926], [1.626, 2.558, 18.75], [6.795, 6.063, 18.238], [6.988, 9.42, 18.31], [8.158, 2.628, 16.458], [6.768, 2.348, 18.109], [6.766, 4.221, 22.032], [0.28, 0.978, 18.399], [9.362, 9.477, 20.944], [2.994, 7.725, 20.648], [5.704, 4.229, 18.186], [3.04, 2.774, 14.914], [9.608, 5.909, 18.897], [4.332, 2.704, 13.657], [4.794, 4.341, 13.217], [1.889, 8.089, 17.294], [4.412, 7.917, 16.623], [8.648, 5.637, 14.649], [9.25, 4.194, 13.83], [1.687, 3.997, 14.93], [8.762, 2.024, 11.804], [1.351, 6.87, 12.529], [1.855, 8.296, 11.56], [6.966, 0.366, 16.166], [1.838, 9.704, 14.815], [2.9, 6.08, 12.67], [3.913, 9.255, 11.851], [1.267, 4.344, 10.019], [1.604, 1.868, 12.118]]}, "run_times": ["melt and quench of 2 cells with the learned potential PET-MAD, 64 runs (160 atoms): 2,497 to 6,176 s each on 4 vCPUs (AMD EPYC, Intel Xeon).", "r²SCAN relaxation, 125 runs (160 atoms): 102 to 936 s each on 16 vCPUs (AMD EPYC, Intel Xeon).", "HSE06 single point, 4 runs (160 atoms): 386 to 855 s each on 16 vCPUs (AMD EPYC, Intel Xeon)."]}